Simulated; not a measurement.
{"formula": "La2Bi7O14", "space_group": "P1", "property": "orbital make-up of the electronic states", "method": {"name": "r²SCAN+rVV10, with Löwdin's projections of the states", "program": "our DFT code", "known_error": "In our tests on 61 crystals, our DFT code and VASP agreed within 0.05 eV on a centre and 1 point on a share nine times in ten, but another choice of orbitals often changes a share by 10 to 60% of itself, and typically moves a centre by 0.1 eV, or by 0.3 for an early metal's d and 0.7 for a metal's p."}, "notes": ["Our DFT code projects the states on free atoms' orbitals, made orthogonal by Löwdin's method, and our own script averages over energy, so counts and shares are approximate.", "A shell's centre is the mean energy of the middle 80% of its filled states, over all its element's atoms, and its marks are the means around their 10% and 90% points. Its count includes its share of the bonds, so a formally empty shell has one too.", "What a shell has below the lowest energy that is counted, as in the 2s bands of N, O and F, is left out, so its count can be short.", "Energies are from the valence-band top, and states are counted down to −12 eV, or −17 for Bi 6s. A shell may have gaps between its marks, so its centre is a mean and needn't be a level. Weight in a distant band can pull a mark far out, and the centre too.", "The shares of the highest filled and the lowest empty state are means over any states that are degenerate with them. Those within 0.3 eV can differ, since a flatter band nearby can outweigh that state.", "The rest of the states lies in shells that aren't named, such as most elements' outer s, or in no orbital, as between the atoms. Most metals' empty p shells aren't projected on, so their neighbours' counts and shares take in part of that weight.", "The d shell of La is wide enough to take in part of the neighbours' states, so its weight in the filled states can be too high.", "The f shell of La is empty in the free atom, so its count is mixed in from other states, and its weight in the filled states depends much on the projection.", "These states are calculated without spin–orbit coupling, which would split Bi 6p.", "The remaining notes are on the crystal's structure and ground state.", "r²SCAN+rVV10 can choose the wrong magnetic order, or give one to a crystal that really has none."], "caution": "The crystal's structure or ground state is in some doubt; see the notes after the results.", "structure": {"cell": {"a": 6.991, "b": 7.003, "c": 9.528, "alpha": 98.14, "beta": 97.1, "gamma": 118.37}, "sites": [["La", "1a", 0, 0, 0], ["La", "1a", 0.3297, 0.6495, 0.9676], ["Bi", "1a", 0.1827, 0.4372, 0.3202], ["Bi", "1a", 0.2766, 0.2545, 0.6631], ["Bi", "1a", 0.4603, 0.1234, 0.3092], ["Bi", "1a", 0.5619, 0.901, 0.6626], ["Bi", "1a", 0.644, 0.3038, 0.9704], ["Bi", "1a", 0.7642, 0.8433, 0.3219], ["Bi", "1a", 0.9031, 0.5342, 0.6608], ["O", "1a", 0.0814, 0.3807, 0.0972], ["O", "1a", 0.1127, 0.0725, 0.266], ["O", "1a", 0.414, 0.7833, 0.2824], ["O", "1a", 0.2279, 0.8013, 0.6282], ["O", "1a", 0.3083, 0.2509, 0.8859], ["O", "1a", 0.4031, 0.0524, 0.086], ["O", "1a", 0.5176, 0.4615, 0.3343], ["O", "1a", 0.5037, 0.597, 0.7375], ["O", "1a", 0.5985, 0.2487, 0.7244], ["O", "1a", 0.6445, 0.9938, 0.8941], ["O", "1a", 0.693, 0.7325, 0.0989], ["O", "1a", 0.7999, 0.1906, 0.3431], ["O", "1a", 1.0355, 0.3449, 0.7328], ["O", "1a", 1.0021, 0.6877, 0.8812]], "relaxed_in": "r²SCAN+rVV10", "starting_structure": "a calculated one from the Materials Project"}, "values": {"filled_shells": {"La 5d": {"electrons_per_atom": 1.1, "centre_eV": -2.87, "lower_mark_eV": -4.9, "upper_mark_eV": -1.4}, "La 4f": {"electrons_per_atom": 0.2, "centre_eV": -1.86, "lower_mark_eV": -3.8, "upper_mark_eV": -0.8}, "Bi 6s": {"electrons_per_atom": 1.6, "centre_eV": -8.37, "lower_mark_eV": -10.1, "upper_mark_eV": -1.4}, "Bi 6p": {"electrons_per_atom": 1.5, "centre_eV": -3.46, "lower_mark_eV": -5.2, "upper_mark_eV": -1.2}, "O 2p": {"electrons_per_atom": 4.9, "centre_eV": -2.37, "lower_mark_eV": -5.2, "upper_mark_eV": -0.8}}, "shares_within_0.3_eV_of_the_valence_band_top_percent": {"O 2p": 67, "Bi 6s": 18, "Bi 6p": 11, "the rest": 3}, "shares_within_0.3_eV_of_the_conduction_band_bottom_percent": {"O 2p": 64, "Bi 6s": 19, "Bi 6p": 12, "La 5d": 1, "the rest": 4}, "shares_of_the_highest_filled_state_percent": {"O 2p": 70, "Bi 6s": 17, "Bi 6p": 9, "the rest": 3}, "shares_of_the_lowest_empty_state_percent": {"O 2p": 64, "Bi 6s": 19, "Bi 6p": 12, "La 5d": 1, "the rest": 4}}, "ground_state": {"method": "r²SCAN+rVV10", "program": "our DFT code", "energy_above_hull_meV_per_atom": 69, "magnetic_order": "antiferromagnetic", "kind_of_order_is_decided_in_this_method": false}, "notes_on_the_results": {"notes": ["The remaining notes are on the crystal's structure and ground state.", "The crystal's relaxation moved far from the starting structure.", "The magnetic order is undecided, since the lowest states are too close to rank with confidence.", "The ground state's band edges weren't searched for again with spin–orbit coupling, so its gap with that may be too wide.", "Where a spin is spread over several atoms, as here, the gap in r²SCAN+rVV10 was typically about half of HSE06's in our tests."]}, "run_times": {"this_property": ["Our DFT code, r²SCAN+rVV10 single point with density of states (46 atoms, 60 k-points, 240-point k-mesh for the density of states, spin-polarised): 30 min on 16 vCPUs (AMD EPYC)."]}}